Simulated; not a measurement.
{"material": "amorphous Ge₃₄Sb₃₄Te₃₂", "family": "selector and phase-change alloys", "design": {"base": "Ge", "second": "Te", "second_percent": 32, "third": "Sb", "third_percent": 34, "fourth": null, "fourth_percent": 0}, "nominal_atomic_percent": {"Ge": 34.0, "Sb": 34.0, "Te": 32.0}, "method": "A learned potential (a NEP) cooled 6 melts of about 100 atoms (starting temperature 1200 K) at 0.7 K/ps, under 0.3 GPa, and another, PET-MAD, annealed them. r²SCAN+rVV10 then relaxed each glass's atoms and volume at 0 K. The melts were cooled under a load, which was chosen to bring six trial glasses near their measured densities. So fast a quench leaves more disorder than a real glass has, and the composition may really crystallise or unmix. The cells were relaxed in r²SCAN+rVV10 at one k-point, without spin, first by VASP and then more tightly by our DFT code, which moved a cell's atoms by up to 0.87 Å. The density, the neighbours, the spectrum and HSE06's levels are our DFT code's, of the cells as it left them. The moduli, the formation energy and any dielectric constant are VASP's, of the cells as VASP had left them. A cell counts as relaxed if no force is over 0.15 eV/Å. A learned potential proposes how the ions follow a strain or a field, and directions in which it slides are pinned. That can leave one cell's modulus a fifth too high. The moduli are Voigt's averages, an upper bound. Neighbours are counted within 0.4 Å of the sum of their covalent radii but not across four-membered rings, and their means are over the atoms. The mean bond length averages each kind of bond's median. The formation energy is from the elements' crystals and molecules, whose runs had their own cutoff and k-meshes, with no correction. The electrons' responses are plain r²SCAN's. The spectrum is our DFT code's, of independent electrons on a 2×2×2 mesh, with the empty bands raised by HSE06's shift. Tauc's line is fitted where α is 100,000 to 400,000 per cm. The index is at 1550 nm, from that spectrum alone. The index leaves out the defects' absorption, below the Tauc gap or under 0.25 eV in r²SCAN. A nearly gapless cell's index can be a fifth from the others'. The gap between a cell's HSE06 levels is left out where its gap at Γ in r²SCAN+rVV10 is under 0.25 eV, as such a cell may have a lower state with spin.", "check_against_measurements": {"summary": "Against measurements on chalcogenide films and glasses, this method's mean error, and its root-mean-square error in a change, were: density 3% low and 4% (32 cases, and 1 with no value); Young's modulus 14% low and 20% (32 cases); index 7% high and 11% (18 cases); dielectric constant κ 4% high and 24% (8 cases, and 2 with no value); Tauc gap 22% low and 29% (27 cases). Over amorphous materials of all sorts, they were 1% high and 2% for 50 bond lengths, and 1% high and 13% for 53 coordination numbers. Between like materials the Tauc gap did no better than predicting no change. There were too few cases to judge dielectric constant κ. No formation energy or thermal conductivity was compared. The check didn't have our DFT code's relaxation, spectra and levels, so the errors with those are untested.", "properties": {"density": {"bar": "met", "least_change_taken_as_resolved": "10%"}, "Young's modulus": {"bar": "missed, with an error in a change of 20%, against a bar of 13% and 44% for predicting no change", "least_change_taken_as_resolved": "22%"}, "refractive index": {"bar": "missed, with an error in a change of 11%, against a bar of 3.5% and 22% for predicting no change", "least_change_taken_as_resolved": "13%"}, "mean bond length": {"bar": "missed, with an error in a change of 2.7% among films, against a bar of 2% and 22% for predicting no change", "least_change_taken_as_resolved": "4%"}, "mean coordination number": {"bar": "missed, with an error in a change of 13% (15% among films), against a bar of 10% and 69% for predicting no change", "least_change_taken_as_resolved": "17%"}}, "failed": {"Tauc gap, between like materials": "an error in a change of 29%, against a bar of 9% and 24% for predicting no change"}}, "density_g_per_cm3": {"mean": 5.773, "standard_error": 0.024, "cells": 6}, "youngs_modulus_gpa": null, "refractive_index": {"mean": 5.296, "standard_error": 0.055, "cells": 6}, "tauc_gap_ev": {"mean": 0.363, "standard_error": 0.027, "cells": 6}, "mean_coordination": {"mean": 3.093, "standard_error": 0.023, "cells": 6}, "mean_bond_length_angstrom": {"mean": 2.722, "standard_error": 0.003, "cells": 6}, "formation_energy_ev_per_atom": {"mean": 0.092, "standard_error": 0.004, "cells": 6}, "reuss_lower_bound_on_youngs_modulus_gpa": null, "neighbours": {"Ge": {"Ge": {"number": 1.471, "median_distance_angstrom": 2.487}, "Sb": {"number": 1.074, "median_distance_angstrom": 2.694}, "Te": {"number": 1.245, "median_distance_angstrom": 2.667}}, "Sb": {"Ge": {"number": 1.074, "median_distance_angstrom": 2.694}, "Sb": {"number": 1.245, "median_distance_angstrom": 2.922}, "Te": {"number": 0.873, "median_distance_angstrom": 2.892}}, "Te": {"Ge": {"number": 1.323, "median_distance_angstrom": 2.667}, "Sb": {"number": 0.927, "median_distance_angstrom": 2.892}}}, "spectrum": {"note": "Near and below the gap it includes the defect states that so fast a quench leaves. There one cell's transition can dominate, and so coarse a mesh can exaggerate it. Points that those lowest transitions dominate are left out.", "photon_energy_ev": [0.9, 1.4, 1.9, 2.4, 2.9, 3.4], "epsilon_2": [13.117, 17.624, 21.425, 21.917, 20.496, 17.995]}, "each_cells_hse06_gap_between_levels_at_gamma_ev": null, "hse06_shift_of_the_spectrum_ev": 0.218, "each_cells_refractive_index": [5.349, 5.246, 5.305, 5.375, 5.056, 5.452], "notes_on_the_results": {"why_null": "Values of each_cells_hse06_gap_between_levels_at_gamma_ev, youngs_modulus_gpa and reuss_lower_bound_on_youngs_modulus_gpa that aren't known to be sound are left out.", "remarks": ["Cell 1 gave no response to a field. The electrons didn't reach self-consistency.", "Cell 2 gave no response to a field. As VASP had left it, its gap in r²SCAN is under 0.25 eV, which is too narrow for a finite field.", "Cell 3 gave no response to a field. As VASP had left it, its gap in r²SCAN is under 0.25 eV, which is too narrow for a finite field.", "Cell 4 gave no response to a field. As VASP had left it, its gap in r²SCAN is under 0.25 eV on the spectrum's finer mesh, which is too narrow for a finite field, and its response is left out.", "HSE06's highest filled and lowest empty levels at Γ may be a defect's.", "HSE06's shift is how much further apart it puts the six levels on each side of the gap, on average, than r²SCAN does.", "Tauc's line is fitted to the cells' mean r²SCAN spectrum of independent electrons, raised by HSE06's shift, where α is 100,000 to 400,000 cm⁻¹.", "The cells that have a spectrum have a mean density of 5.773 g/cm³.", "These cells' mean spectrum absorbs at the index's wavelength (α is about 90,000 cm⁻¹), so that figure is the real part."]}, "run_times": ["melt and quench on a learned NEP in LAMMPS, and an anneal on PET-MAD-S 1.6, 6 runs (100 atoms): 823 to 942 s each on 4 vCPUs (AMD EPYC).", "r²SCAN+rVV10 relaxation in our DFT code, 6 runs (100 atoms): 81 to 120 s each on 8 vCPUs (AMD EPYC).", "r²SCAN optical spectrum and HSE06 levels in our DFT code, 6 runs (100 atoms): 98 to 374 s each on 16 vCPUs (AMD EPYC, Intel Xeon)."]}